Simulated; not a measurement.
{"formula": "NiRh4Pt5", "space_group": "Pmmm", "property": "orbital make-up of the electronic states", "method": {"name": "r²SCAN, with Löwdin's projections of the states", "program": "our DFT code", "known_error": "In our tests on 61 crystals, our DFT code and VASP agreed within 0.05 eV on a centre and 1 point on a share nine times in ten, but another choice of orbitals often changes a share by 10 to 60% of itself, and typically moves a centre by 0.1 eV, or by 0.3 for an early metal's d and 0.7 for a metal's p."}, "notes": ["Our DFT code projects the states on free atoms' orbitals, made orthogonal by Löwdin's method, and our own script averages over energy, so counts and shares are approximate.", "A shell's centre is the mean energy of the middle 80% of its filled states, over all its element's atoms, and its marks are the means around their 10% and 90% points. Its count includes its share of the bonds, so a formally empty shell has one too.", "Energies are from the Fermi level, and states are counted down to −12 eV. A shell may have gaps between its marks, so its centre is a mean and needn't be a level. Weight in a distant band can pull a mark far out, and the centre too.", "Densities of states are of both spins, and are converged to about 5%, except beside narrow peaks and in dips. Those at the Fermi level are averaged over about 0.1 eV, so beside a steep edge they take in its tail.", "The rest of the states lies in shells that aren't named, such as most elements' outer s, or in no orbital, as between the atoms. Most metals' empty p shells aren't projected on, so their neighbours' counts and shares take in part of that weight.", "These states are calculated without spin–orbit coupling, which would split Pt 5d.", "The remaining notes are on the crystal's structure and ground state.", "The magnetic orders were compared without spin–orbit coupling, which is strong on Rh, and can change which is lowest.", "r²SCAN can give a metal moments that are too large, or that the real one lacks, and can choose the wrong order."], "caution": "The crystal's structure or ground state is in some doubt; see the notes after the results.", "values": {"filled_shells": {"Ni 3d": {"electrons_per_atom": 8.7, "centre_eV": -2.05, "lower_mark_eV": -4.2, "upper_mark_eV": -0.6}, "Rh 4d": {"electrons_per_atom": 8.2, "centre_eV": -2.83, "lower_mark_eV": -5.8, "upper_mark_eV": -0.5}, "Pt 5d": {"electrons_per_atom": 8.9, "centre_eV": -3.83, "lower_mark_eV": -6.1, "upper_mark_eV": -1.0}}, "states_at_the_fermi_level_per_eV_per_atom": 1.41, "mean_states_per_eV_per_atom_in_ranges_from_the_fermi_level": {"−1.5 to 0 eV": 1.32, "−0.3 to 0 eV": 1.35, "0 to 0.3 eV": 1.44, "0 to 1.5 eV": 0.78}, "shares_at_the_fermi_level_percent": {"Rh 4d": 49, "Pt 5d": 38, "Ni 3d": 9, "the rest": 4}, "states_at_the_fermi_level_per_eV_per_atom_of_its_element": {"Ni 3d": 1.34, "Rh 4d": 1.72, "Pt 5d": 1.06}}, "structure": {"cell": {"a": 2.729, "b": 3.842, "c": 13.63}, "sites": [["Ni", "1a", 0, 0, 0], ["Rh", "2q", 0, 0, 0.1961], ["Rh", "2q", 0, 0, 0.3994], ["Pt", "1h", 0.5, 0.5, 0.5], ["Pt", "2t", 0.5, 0.5, 0.0959], ["Pt", "2t", 0.5, 0.5, 0.2968]], "relaxed_in": "r²SCAN", "starting_structure": "a calculated one from the Alexandria database"}, "ground_state": {"method": "r²SCAN", "program": "our DFT code", "energy_above_hull_meV_per_atom": 21, "magnetic_order": "antiferromagnetic", "kind_of_order_is_decided_in_this_method": false}, "notes_on_the_results": {"notes": ["Within 1.5 eV of the Fermi level the density of states, per eV and atom and averaged over about 0.1 eV, is highest (1.45) at +0.15 eV. Within 1.5 eV of the Fermi level it is lowest (0.24) at +1.40 eV.", "The remaining notes are on the crystal's structure and ground state.", "The magnetic order is undecided, since the lowest states are too close to rank with confidence."]}, "run_times": {"this_property": ["Our DFT code, r²SCAN single point with density of states, 2 runs (20 atoms, 1,224-point k-mesh for the density of states, spin-polarised): 2.5 min (351 k-points) and 5.3 min (840 k-points) on 16 vCPUs (AMD EPYC)."]}}